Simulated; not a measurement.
{"formula": "Cs2Cu2Si8O19", "space_group": "P2_1/m", "property": "lattice thermal conductivity", "of": {"temperature_K": 300}, "method": {"name": "harmonic phonons by finite displacements in r²SCAN", "program": "Our DFT code for the forces and phonopy 4.13 for the interpolation, with our own scripts for the force constants and sums", "known_error": "In our tests of r²SCAN, 11 of 136 crystals with a measured structure had an imaginary mode, and in 7 crystals whose lowest mode was at 20i to 73i cm⁻¹, VASP's lay within 9 cm⁻¹ of it."}, "notes": ["Wavevectors q are in the reciprocal axes of the conventional cell.", "The remaining notes are on the crystal's structure and ground state.", "r²SCAN can choose the wrong magnetic order, or give one to a crystal that really has none."], "caution": "Some of these results are doubtful; see the notes after them.", "structure": {"cell": {"a": 9.97, "b": 8.514, "c": 11.724, "beta": 94.79}, "sites": [["Cs", "2e", 0.0102, 0.25, 0.5469], ["Cs", "2e", 0.403, 0.25, 0.0211], ["Cu", "4f", 0.3498, 0.0072, 0.5156], ["Si", "4f", 0.0569, 0.0654, 0.8852], ["Si", "4f", 0.171, 0.0693, 0.2808], ["Si", "4f", 0.2971, 0.5639, 0.767], ["Si", "4f", 0.4364, 0.5662, 0.2642], ["O", "2a", 0, 0, 0], ["O", "2e", 0.0914, 0.25, 0.9019], ["O", "2e", 0.1257, 0.25, 0.2516], ["O", "2e", 0.5989, 0.25, 0.7569], ["O", "2e", 0.6698, 0.25, 0.2211], ["O", "4f", 0.051, 0.5427, 0.223], ["O", "4f", 0.1967, 0.522, 0.8661], ["O", "4f", 0.194, 0.0298, 0.4128], ["O", "4f", 0.2438, 0.5052, 0.6433], ["O", "4f", 0.3061, 0.0349, 0.2131], ["O", "4f", 0.4408, 0.0215, 0.8137], ["O", "4f", 0.4754, 0.5217, 0.3962]], "relaxed_in": "r²SCAN", "starting_structure": "a calculated one from the Materials Project"}, "values": {"conductivity_W_per_m_K": null}, "ground_state": {"method": "r²SCAN", "program": "our DFT code", "energy_above_hull_meV_per_atom": 0, "magnetic_order": "antiferromagnetic"}, "notes_on_the_results": {"notes": ["No conductivity was calculated, since the Boltzmann equation needs every phonon to be real.", "There are imaginary modes at 4 of the 8 wavevectors that were calculated. The lowest calculated mode is 20i cm⁻¹ at q = (1/2, 0, 1/2). It has 83% of its kinetic energy on O and 12% on Si. O moves furthest. So the crystal would probably distort at 0 K, unless zero-point motion prevents it. Heat can make such a structure stable, which harmonic phonons can't show.", "The remaining notes are on the crystal's structure and ground state.", "Without a U, the gap in r²SCAN of a compound with moments on an open d shell can be several times too narrow."]}, "run_times": {"this_property": ["Our DFT code, r²SCAN single point, 444 runs (spin-polarised): from 66 s (62 atoms, 32 k-points) to 13 min (124 atoms, 16 k-points) on 16 vCPUs (Intel Xeon), summing to 29 h.", "Our DFT code, PBEsol+U single point, 3 runs (62 atoms, spin-polarised): from 32 s (12 k-points) to 99 s (48 k-points) on 16 vCPUs (Intel Xeon), summing to 2.8 min.", "Our DFT code, PBEsol+U search for the lowest filling of the orbitals (62 atoms, 4 k-points, spin-polarised, light settings): 2.3 min on 4 vCPUs (Intel Xeon).", "Our DFT code, PBEsol+U relaxation (62 atoms, 12 k-points, spin-polarised, 7 steps): 76 s on 16 vCPUs (Intel Xeon).", "Our DFT code, PBEsol+U single point with band energies, 2 runs (62 atoms, 48 k-points, spin-polarised): 2.5 min (bands at 27 k-points) and 3.4 min (bands at 50 k-points) on 16 vCPUs (Intel Xeon).", "Our DFT code, PBEsol+U DFPT permittivity and Born charges with their ground state (62 atoms, 18 k-points, further k-points of its own for the field's response, spin-polarised): 6.3 min on 16 vCPUs (Intel Xeon).", "phonopy, phonon spectrum and thermal properties from given force constants (62 atoms): 25 s on 4 vCPUs (AMD EPYC).", "phonopy, phonon density of states from given force constants (62 atoms): 6 s on 4 vCPUs (AMD EPYC).", "Together these used 474 vCPU-hours."]}}